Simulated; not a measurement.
{"formula": "Mg2Rh3Zn", "space_group": "Cmmm", "property": "plasma frequency and Fermi velocity", "method": {"name": "r²SCAN", "program": "The DFT code and BoltzTraP2 26.3.1", "known_error": "In our tests on 28 metals, its plasma frequencies missed the measured ones by 13% in the median and were mostly too high, most of all in the magnets Fe and FeSn, at 1.7 and 2.6 times the measured."}, "notes": ["BoltzTraP2 interpolated the bands from 946 irreducible k-points. The sums over the Fermi surface are at 300 K, without spin–orbit coupling. The plasma frequency is Drude's, unscreened. All electrons are taken to have one mean free path λ, which isn't calculated. Correlations that make electrons heavier are left out."], "values": {"plasma_frequency_eV": 6.52, "rms_fermi_velocity_1e5_m_per_s": 7.05, "resistivity_times_mean_free_path_1e-16_ohm_m2": 8.32, "lowest_plasma_frequency_eV": 6.22, "highest_plasma_frequency_eV": 6.82, "resistivity_times_mean_free_path_along_best_axis_1e-16_ohm_m2": 7.28, "resistivity_times_mean_free_path_along_worst_axis_1e-16_ohm_m2": 9.37}, "structure": {"cell": {"a": 4.298, "b": 12.919, "c": 3.07}, "sites": [["Mg", "4i", 0, 0.3325, 0], ["Rh", "2c", 0.5, 0, 0.5], ["Rh", "4j", 0, 0.1615, 0.5], ["Zn", "2a", 0, 0, 0]], "relaxed_in": "r²SCAN", "starting_structure": "a calculated one from the Alexandria database"}, "ground_state": {"method": "r²SCAN", "program": "dft", "energy_above_hull_meV_per_atom": 0, "magnetic_order": "none"}, "notes_on_the_results": {"notes": ["The plasma frequency is 6.82 eV along c, 6.50 along a and 6.22 along b, with a root mean square of 6.52. On their own k-mesh, these sums have 0.46 states per eV and atom at the Fermi level.", "The resistivity times λ is 7.28 × 10⁻¹⁶ Ω m² along c, 8.59 along a and 9.37 along b, with a harmonic mean of 8.32."]}, "run_times": {"this_property": ["r²SCAN single point with band energies, 3 runs (6 atoms, 486 k-points): from 11 s (bands at 156 k-points) to 23 s (bands at 320 k-points) on 4 vCPUs (AMD EPYC), summing to 56 s.", "r²SCAN single point with band energies, 2 runs (6 atoms, 486 k-points): 7 s (bands at 384 k-points) and 11 s (bands at 946 k-points) on 16 vCPUs (AMD EPYC).", "BoltzTraP2, band interpolation and Boltzmann transport, 3 runs (6 atoms, 6 bands): from 14 s (384 irreducible k-points) to 15 s (946 irreducible k-points) on 4 vCPUs (AMD EPYC), summing to 44 s.", "Together these used 11 vCPU-minutes."]}}